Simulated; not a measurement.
{"material": "amorphous SiO₂/largely crystalline HfO₂ with an oxide layer of 50% La and 50% Lu, at 3.6×10¹⁴ cations/cm²", "family": "thinner and thicker dipole layers between amorphous silica and largely crystalline hafnia", "design": {"dopant": "Lu", "codopant": "La", "share": 50, "cations": 4}, "added_cations_1e14_per_cm2": {"La": 1.81, "Lu": 1.81}, "method": "Learned potentials made this structure. NEP89 quenched the two films, and PET-MAD relaxed them, and then, with every mass set to 25 u, melted the middle of the stack at 5000 K, held it at 3200 K for 4.5 ps, cooled it to 1400 K in 9 ps and then to 100 K, and relaxed it. r²SCAN at 500 eV (PAW, Γ point, dipole correction) then relaxed it for up to 12 steps, towards 0.12 eV/Å. Atoms tagged 0 stayed where the potentials put them, and those tagged 2 moved as one body. The undoped stacks' and crystalline oxides' values were calculated beforehand in the DFT code, with the same PAW files. A threshold shift is the vacuum step of a blank, which is the same stack with a layer of HfO₂, less this stack's. The blank's layer has as many cations as this one. What HSE06 adds to the blank is taken from a blank with eight. No cell was tested for whether bonds still join the silica to the hafnia.", "check_against_measurements": "At this dose the method failed its check. With La, Al and Y, mean shifts from the blank were 0.165 V off, where predicting no shift gives 0.166, though the three came out in the measured order. From the stack with no layer, which wasn't the check's zero, they were 0.05 V off. The measured values were interpolated or scaled from other doses, and the other elements and quantities are unchecked at this one. Measured with La alone, in other stacks: −55 mV for each 10¹⁴/cm² (Suarez-Segovia et al., IEEE Electron Device Letters), and −0.35 V from a cap of unknown dose (Sato et al., VLSI Symposium 2008). No measured shift was compared for Lu.", "limits": "There is no silicon channel, gate metal or fixed charge, and the layer was put at the interface by hand. The potentials have no explicit long-range electrostatics. PET-MAD's energies favour large dipoles more than r²SCAN's do, so it probably exaggerates differences between layers. The slab's free faces can set its gap. The melt's height is fixed by an assumed volume for each oxide, which the added thickness mostly repeats.", "note": "This is one small glass. Its step scatters from glass to glass by 0.6 to 1.2 V, depending on the layer, so only the mean of many is a prediction. A state's shares are as the DFT code divides it among the atoms, and another division would give other shares.", "zero_of_the_shifts": "The blank only adds HfO₂ to HfO₂, which should shift nothing, yet its vacuum step lies 0.21 ± 0.05 V from that of the stack with no layer, for an unknown cause. So the zero of these shifts is unsure by about that much, and those from the blank were mostly more negative than the measured ones.", "threshold_shift_of_all_cells_V": {"mean": -0.319, "standard_error": 0.07, "cells": 128, "mean_from_the_stack_with_no_layer": -0.106}, "r2SCAN": {"vacuum_step_hafnia_less_silica_eV": -2.084, "slab_gap_eV": 3.4, "highest_filled_state_shares": {"O": 0.9, "Si": 0.03, "Hf": 0.0, "Lu": 0.06, "La": 0.0}, "lowest_empty_state_shares": {"O": 0.37, "Si": 0.0, "Hf": 0.63, "Lu": 0.0, "La": 0.0}, "threshold_shift_V": 1.162, "largest_force_left_eV_per_angstrom": 0.054, "dopants": {"La": {"effective_coordination_number": 4.97, "oxygen_bond_angstrom": 2.41, "share_of_its_oxygens_on_Si": 0.92, "share_of_its_oxygens_on_Hf": 0.17}, "Lu": {"effective_coordination_number": 5.18, "oxygen_bond_angstrom": 2.196, "share_of_its_oxygens_on_Si": 0.77, "share_of_its_oxygens_on_Hf": 0.38}}, "Si_O_Si_bridges": 38, "oxygens_on_one_Si": 20, "O_O_bonds": 0}, "structure_from_the_learned_potentials": {"cell_angstrom": [10.5, 10.5, 28.0], "elements": "O O Si Si Si O O O Si O O Si O O Si O Si O Si Si O O O O O Si O Si O O O O Si O Si Si O O Si O O O O Si O O O O O O Si O O Si O O O O O O Si O Si O Si Si O O O Si Si O O O O O O O Hf O O Hf O Hf O Hf Hf O Hf O Hf Hf O O Hf O O O Hf O O O O O O Hf O O Hf O O Hf O O Hf O Hf O Hf O Hf Hf Hf O Hf O Hf O O O Hf O O O O O O O O O Hf O O Hf Lu O O La La O O O O Lu", "tags": "1110001110011001101110100001111000000010001001111010111100111110101110002211112111212211122112112221222112211121111121111221221112121211221111121111111111", "positions_angstrom": [[3.938, 9.294, 12.427], [1.5, 1.312, 10.446], [1.927, 7.74, 10.42], [5.177, 0.056, 6.839], [10.236, 8.836, 7.225], [8.065, 0.122, 8.538], [8.083, 4.722, 14.043], [2.097, 9.22, 9.658], [6.598, 2.131, 11.99], [1.141, 4.42, 7.618], [4.697, 5.555, 5.658], [1.599, 4.198, 15.145], [9.529, 0.577, 10.681], [2.021, 5.082, 5.254], [1.091, 3.98, 6.052], [3.45, 7.289, 10.786], [8.548, 4.984, 17.844], [6.965, 6.523, 6.802], [9.012, 9.938, 9.682], [4.725, 4.195, 9.32], [1.346, 6.518, 9.443], [5.476, 10.496, 8.402], [7.916, 6.83, 9.161], [4.266, 1.364, 6.44], [8.49, 2.088, 6.809], [3.159, 6.142, 5.784], [2.283, 10.496, 5.468], [5.237, 1.053, 9.613], [1.389, 4.088, 16.86], [3.064, 5.042, 15.309], [5.244, 4.878, 10.638], [9.384, 10.019, 6.429], [2.674, 8.983, 5.982], [4.204, 9.258, 6.559], [2.622, 1.268, 6.452], [8.585, 3.684, 6.465], [8.774, 4.814, 7.646], [2.877, 6.382, 7.371], [2.336, 0.313, 9.495], [6.706, 0.15, 6.232], [2.934, 7.616, 5.1], [1.292, 8.655, 6.814], [0.918, 0.258, 12.645], [8.154, 0.487, 6.96], [1.854, 2.555, 5.874], [8.307, 8.859, 10.635], [3.128, 4.49, 9.175], [2.882, 7.803, 14.992], [4.98, 2.579, 9.212], [9.471, 7.399, 7.032], [7.043, 1.363, 14.788], [7.084, 4.106, 5.874], [5.933, 7.975, 10.872], [0.253, 1.22, 11.525], [6.338, 1.024, 10.8], [7.13, 2.81, 15.61], [10.009, 3.853, 5.619], [5.543, 4.683, 8.022], [4.914, 6.895, 13.035], [7.824, 6.357, 11.725], [7.473, 7.466, 10.604], [7.522, 3.398, 11.688], [4.566, 7.951, 11.768], [2.164, 1.002, 8.012], [7.133, 4.47, 15.278], [2.068, 5.464, 8.434], [10.464, 2.708, 12.006], [3.806, 0.545, 10.214], [5.686, 4.965, 14.754], [8.352, 6.4, 7.664], [6.032, 5.204, 6.548], [10.206, 9.215, 8.805], [9.356, 3.266, 21.255], [1.85, 10.127, 20.636], [9.635, 1.659, 19.252], [0.016, 8.541, 14.957], [3.531, 2.614, 16.524], [2.387, 4.958, 18.999], [3.292, 8.527, 21.085], [4.479, 6.265, 17.208], [0.558, 5.001, 14.281], [2.978, 8.617, 16.847], [9.934, 8.61, 22.9], [5.872, 3.679, 20.014], [1.88, 1.532, 22.561], [3.061, 1.49, 20.898], [9.963, 8.3, 16.74], [4.945, 5.666, 20.028], [6.796, 9.52, 16.572], [4.109, 3.309, 21.051], [8.667, 1.348, 21.051], [0.475, 10.458, 18.886], [1.542, 7.141, 17.206], [6.791, 4.683, 21.796], [5.897, 10.464, 20.04], [3.746, 0.083, 17.151], [9.746, 6.96, 21.014], [7.193, 7.674, 22.826], [5.918, 6.547, 21.875], [2.588, 10.485, 14.673], [9.861, 10.102, 20.76], [1.485, 3.482, 20.762], [1.961, 8.578, 22.715], [10.173, 4.86, 19.476], [5.18, 8.35, 16.171], [0.607, 6.853, 22.475], [1.704, 6.742, 20.776], [1.889, 1.619, 19.129], [5.393, 7.293, 18.778], [4.622, 1.353, 19.318], [1.873, 4.958, 22.784], [5.02, 1.606, 17.342], [1.361, 9.805, 17.106], [5.165, 2.63, 12.597], [8.802, 1.531, 17.218], [9.272, 3.567, 17.45], [8.7, 5.17, 21.016], [9.454, 6.359, 17.69], [0.652, 3.236, 18.649], [5.164, 3.618, 18.126], [0.732, 6.557, 18.906], [3.004, 5.103, 21.076], [0.492, 3.315, 22.456], [7.395, 5.186, 16.701], [8.363, 8.47, 21.421], [9.876, 1.35, 22.743], [4.48, 6.655, 15.009], [0.356, 1.621, 17.106], [9.245, 10.077, 17.688], [7.36, 10.264, 21.419], [3.462, 4.538, 17.315], [9.897, 5.141, 22.796], [0.179, 8.436, 18.95], [5.377, 8.318, 20.638], [7.367, 6.943, 20.344], [3.552, 8.181, 18.943], [3.922, 6.694, 22.136], [4.288, 10.451, 21.323], [6.826, 1.977, 20.501], [6.92, 0.968, 17.918], [2.118, 1.166, 16.117], [6.383, 9.078, 18.532], [7.63, 4.624, 19.198], [0.668, 10.2, 22.349], [1.459, 8.847, 13.541], [1.796, 2.644, 14.669], [7.279, 1.274, 13.23], [9.706, 4.748, 12.424], [3.32, 1.059, 12.737], [5.728, 0.659, 15.444], [8.032, 8.153, 16.193], [8.216, 0.511, 15.534], [1.035, 7.786, 11.744], [6.229, 5.016, 12.406]]}, "structure_after_r2SCAN": {"cell_angstrom": [10.5, 10.5, 28.0], "elements": "O O Si Si Si O O O Si O O Si O O Si O Si O Si Si O O O O O Si O Si O O O O Si O Si Si O O Si O O O O Si O O O O O O Si O O Si O O O O O O Si O Si O Si Si O O O Si Si O O O O O O O Hf O O Hf O Hf O Hf Hf O Hf O Hf Hf O O Hf O O O Hf O O O O O O Hf O O Hf O O Hf O O Hf O Hf O Hf O Hf Hf Hf O Hf O Hf O O O Hf O O O O O O O O O Hf O O Hf Lu O O La La O O O O Lu", "tags": "1110001110011001101110100001111000000010001001111010111100111110101110002211112111212211122112112221222112211121111121111221221112121211221111121111111111", "positions_angstrom": [[3.917, 9.18, 12.393], [1.508, 1.263, 10.451], [1.952, 7.715, 10.374], [5.177, 0.056, 6.839], [10.236, 8.836, 7.225], [8.065, 0.122, 8.538], [8.203, 4.572, 14.001], [2.121, 9.193, 9.623], [6.682, 2.052, 11.957], [1.141, 4.42, 7.618], [4.697, 5.555, 5.658], [1.735, 4.045, 15.07], [9.532, 0.56, 10.689], [2.021, 5.082, 5.254], [1.091, 3.98, 6.052], [3.47, 7.223, 10.71], [8.689, 4.794, 17.763], [6.965, 6.523, 6.802], [9.008, 9.929, 9.679], [4.72, 4.182, 9.306], [1.319, 6.517, 9.413], [5.476, 10.496, 8.402], [7.924, 6.814, 9.162], [4.266, 1.364, 6.44], [8.49, 2.088, 6.809], [3.159, 6.142, 5.784], [2.283, 10.496, 5.468], [5.236, 1.046, 9.603], [1.537, 3.902, 16.783], [3.188, 4.894, 15.244], [5.249, 4.82, 10.646], [9.384, 10.019, 6.429], [2.674, 8.983, 5.982], [4.204, 9.258, 6.559], [2.622, 1.268, 6.452], [8.585, 3.684, 6.465], [8.774, 4.814, 7.646], [2.877, 6.382, 7.371], [2.346, 0.289, 9.481], [6.706, 0.15, 6.232], [2.934, 7.616, 5.1], [1.292, 8.655, 6.814], [0.952, 0.166, 12.631], [8.154, 0.487, 6.96], [1.854, 2.555, 5.874], [8.315, 8.844, 10.639], [3.122, 4.494, 9.192], [3.018, 7.694, 14.951], [4.959, 2.565, 9.202], [9.471, 7.399, 7.032], [7.171, 1.209, 14.713], [7.084, 4.106, 5.874], [5.954, 7.928, 10.861], [0.272, 1.15, 11.54], [6.354, 0.976, 10.765], [7.214, 2.653, 15.554], [10.009, 3.853, 5.619], [5.543, 4.683, 8.022], [4.934, 6.777, 12.972], [7.862, 6.322, 11.717], [7.5, 7.443, 10.606], [7.59, 3.321, 11.618], [4.573, 7.859, 11.723], [2.164, 1.002, 8.012], [7.24, 4.313, 15.218], [2.068, 5.464, 8.434], [10.521, 2.632, 12.06], [3.812, 0.527, 10.212], [5.802, 4.841, 14.706], [8.352, 6.4, 7.664], [6.032, 5.204, 6.548], [10.206, 9.215, 8.805], [9.514, 3.07, 21.17], [2.008, 9.931, 20.551], [9.783, 1.473, 19.176], [0.151, 8.367, 14.89], [3.706, 2.452, 16.425], [2.549, 4.772, 18.915], [3.451, 8.331, 21.0], [4.618, 6.078, 17.153], [0.686, 4.852, 14.226], [3.119, 8.46, 16.805], [10.093, 8.415, 22.814], [6.027, 3.475, 19.936], [2.039, 1.336, 22.476], [3.22, 1.294, 20.813], [10.104, 8.11, 16.652], [5.114, 5.478, 19.955], [6.95, 9.334, 16.504], [4.268, 3.113, 20.966], [8.825, 1.152, 20.965], [0.616, 10.26, 18.796], [1.683, 6.969, 17.124], [6.949, 4.487, 21.71], [6.056, 10.285, 19.952], [3.892, -0.074, 17.087], [9.905, 6.765, 20.929], [7.351, 7.478, 22.741], [6.076, 6.351, 21.789], [2.718, 10.382, 14.601], [10.019, 9.906, 20.675], [1.644, 3.287, 20.676], [2.12, 8.382, 22.63], [10.333, 4.664, 19.407], [5.326, 8.161, 16.151], [0.765, 6.657, 22.39], [1.862, 6.546, 20.691], [2.042, 1.428, 19.034], [5.554, 7.102, 18.695], [4.78, 1.179, 19.244], [2.031, 4.762, 22.699], [5.177, 1.438, 17.25], [1.512, 9.635, 17.038], [5.272, 2.545, 12.621], [8.943, 1.349, 17.14], [9.417, 3.384, 17.371], [8.858, 4.974, 20.931], [9.603, 6.162, 17.622], [0.796, 3.042, 18.568], [5.318, 3.438, 18.057], [0.886, 6.366, 18.815], [3.162, 4.907, 20.99], [0.651, 3.119, 22.37], [7.528, 5.018, 16.641], [8.521, 8.274, 21.336], [10.035, 1.154, 22.658], [4.58, 6.515, 14.941], [0.484, 1.441, 17.023], [9.391, 9.892, 17.602], [7.518, 10.068, 21.334], [3.618, 4.357, 17.234], [10.055, 4.945, 22.711], [0.339, 8.246, 18.884], [5.535, 8.122, 20.552], [7.528, 6.752, 20.26], [3.706, 7.992, 18.88], [4.081, 6.498, 22.051], [4.446, 10.255, 21.238], [6.98, 1.78, 20.439], [7.068, 0.775, 17.864], [2.263, 1.02, 16.061], [6.553, 8.883, 18.465], [7.786, 4.425, 19.122], [0.827, 10.004, 22.264], [1.597, 8.767, 13.479], [1.971, 2.5, 14.585], [7.401, 1.163, 13.154], [9.801, 4.698, 12.365], [3.348, 1.058, 12.684], [5.877, 0.472, 15.379], [8.164, 7.962, 16.118], [8.355, 0.36, 15.451], [1.076, 7.735, 11.706], [6.306, 4.924, 12.365]]}, "run_times": ["melt and quench of 2 cells with the learned potential PET-MAD, 64 runs (154 atoms): 2,233 to 4,545 s each on 4 vCPUs (AMD EPYC, Intel Xeon).", "r²SCAN relaxation, 128 runs (154 atoms): 103 to 852 s each on 16 vCPUs (AMD EPYC, Intel Xeon).", "HSE06 single point, 4 runs (154 atoms): 422 to 694 s each on 16 vCPUs (AMD EPYC)."]}